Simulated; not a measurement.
{"formula": "SrCuPS4", "space_group": "I-4", "property": "band gap under pressure", "method": {"name": "r²SCAN+rVV10, from cells of slightly less and more volume with the shape and atoms relaxed, at 0 K", "program": "dft", "known_error": "In our tests of r²SCAN on nine mostly stiff crystals without moments, the gap's dE/d ln V was on average 1.0 eV from the measured one and its dE/dP 7 meV per GPa, though a soft crystal's error per GPa can be many times that."}, "notes": ["The remaining notes are on the crystal's structure and ground state.", "r²SCAN+rVV10 puts Cu's and Ag's filled d levels too high, so such a compound's gap is typically 0.6 to 1.1 eV too narrow, and can close."], "structure": {"cell": {"a": 6.572, "c": 7.772}, "sites": [["Sr", "2a", 0, 0, 0], ["Cu", "2b", 0, 0, 0.5], ["P", "2c", 0, 0.5, 0.25], ["S", "8g", 0.1543, 0.2632, 0.3672]], "relaxed_in": "r²SCAN+rVV10", "starting_structure": "a calculated one from the Alexandria database"}, "values": {"gap_slope_with_pressure_meV_per_GPa": -71.3, "gap_slope_with_log_volume_eV": 2.34, "least_direct_gap_slope_with_log_volume_eV": 2.32, "hydrostatic_bulk_modulus_GPa": 32.9}, "ground_state": {"method": "r²SCAN+rVV10", "program": "dft", "energy_above_hull_meV_per_atom": 114, "band_gap_eV": 2.21, "magnetic_order": "none"}, "notes_on_the_results": {"notes": ["With 2% less and more volume (steps of 0.02 in ln V), and the shape and atoms relaxed, the pressure changes by +0.68 and −0.63 GPa, which is a bulk modulus of 32.9 GPa. Each 1% of volume changes a by 0.11% and c by 0.79%.", "The r²SCAN+rVV10 gap changes by −48 meV when squeezed and by +46 meV when stretched, so dE/d ln V is 2.34 eV and dE/dP is −71.3 meV per GPa.", "The least direct gap changes by −48 meV when squeezed and by +45 meV when stretched, so its dE/d ln V is 2.32 eV and its dE/dP is −70.7 meV per GPa."]}, "run_times": {"this_property": ["r²SCAN+rVV10 relaxation in a fixed cell, 5 runs (7 atoms, 6×6×6 k-mesh): from 6 s (1 step) to 12 s (4 steps) on 16 vCPUs (AMD EPYC), summing to 44 s.", "r²SCAN+rVV10 single point with band energies, 3 runs (7 atoms, 4×4×4 k-mesh, bands at 47 k-points): 11 to 12 s each on 4 vCPUs (AMD EPYC), summing to 34 s.", "Together these used 14 vCPU-minutes."]}}